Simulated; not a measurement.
{"formula": "Rb", "space_group": "Im-3m", "property": "the elastic constants, and the bulk, shear and Young's moduli", "method": {"name": "small strains, starting from the crystal as relaxed in RPBE", "program": "our DFT code", "run_in": "RPBE", "as_run": ["Our DFT code strained the relaxed crystal, in RPBE."], "by_quantity": ["elastic constant C₁₁, elastic constant C₁₂, elastic constant C₁₃, elastic constant C₃₃, elastic constant C₄₄, elastic constant C₆₆: RPBE; from a calculation that gave no moduli"], "in_general": "The cell is strained slightly along each independent direction, its atoms are relaxed, and the elastic constants are read from the stresses, in the ground state's own method and magnetic order. The moduli are Hill's means for a dense polycrystal at 0 K. They say how a perfect crystal gives at first, and nothing of when it yields or breaks. Our DFT code, VASP or ABINIT gives the forces and stresses, and our own scripts fit the constants to them. Outside our DFT code they also relax the atoms, and they correct VASP's stress for its cutoff."}, "notes": ["Our DFT code strained the relaxed crystal, in RPBE."], "caution": "Some of these results are doubtful; see the notes after them.", "structure": {"cell": {"a": 5.859}, "sites": [["Rb", "2a", 0, 0, 0]], "relaxed_in": "RPBE", "starting_structure": "a measured one from the Crystallography Open Database"}, "values": {"bulk_modulus_in_GPa": null, "shear_modulus_in_GPa": null, "Young's_modulus_in_GPa": null}, "notes_on_the_results": {"notes": ["Elastic constants in GPa (atoms relaxed under strains of about 2%): C₁₁ = 2.7, C₁₂ = 2.2, C₄₄ = 1.8.", "Hill's mean would give a bulk modulus of 2.4 GPa and a shear modulus of 0.8 GPa. Those may be far off, and don't count as results, since a strain in the proportions ε₁ = ε₂ = −0.5, ε₃ = 1 costs too little to tell whether the crystal is mechanically stable."]}, "run_times": {"this_calculation": ["Our DFT code, RPBE relaxation in a fixed cell for the elastic constants, 2 runs (1 atom, 16×16×16 k-mesh, 1 step): 5 to 6 s each on 4 vCPUs (AMD EPYC)."]}}